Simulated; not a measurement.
{"conductor": "Ti (hcp)", "space_group": "P6_3/mmc (194)", "shape": "a free-standing wire along [2-1-10]", "atoms_in_the_bare_cut's_repeat": "Ti10", "nominal_diameter_nm_at_r²SCAN's_lattice": 0.87, "series": ["The wires of Ti (hcp) along [2-1-10]", "Conductors' bare wires of about 0.8 nm in diameter"], "about": "The ballistic conductance counts the channels that are open along the current, with the atoms at rest. It's the most that this perfect periodic structure could pass, with ideal contacts, and isn't a resistivity: a real line conducts far less once it's longer than a mean free path, and roughness can scatter its surface's states most.", "method": "Plane-wave PAW DFT in VASP, in r²SCAN, PBEsol and RPBE, at 450 eV, with the datasets Ti_pv, about 11 Å of vacuum and no dipole correction. The structure is r²SCAN's, and in PBEsol and RPBE it's scaled evenly to that method's own bulk volume, without being relaxed again. The self-consistent run, which gives the work function, has a Gaussian smearing of 0.06 eV, and k-points that span 60 Å or more. In its fixed potential we took the bands and their slopes at 88 k-points in r²SCAN, on a mesh that is 4 times as fine near the Fermi level. Our own script then continued each level linearly across its cell of that mesh, found the chemical potential at 300 K, and averaged the number of open channels over the electrons' energies. The bulk's values are calculated likewise, along the same direction. The nominal diameter and cross-section are those of a cylinder that holds the conductor's atoms at the bulk's mean volume for an atom. The excess energy is at 0 K, over as much of the bulk crystal as its atoms make. 1 fΩ m² is 10⁻¹⁵ Ω m², and one quantum is 77.5 µS.", "structure_found_by": "Of the round cuts of about this diameter through the crystal, we took the one that breaks the fewest bonds for its girth, by a count of bonds and not by DFT. It keeps r²SCAN's bulk lattice along its axis, in the shortest repeat. PBEsol relaxed all its atoms, both as cut and from a shaken start with no symmetry. The shaken one ended no lower, to within 5 meV, so r²SCAN then relaxed the other. Longer repeats and other packings weren't searched, so it needn't be the lowest form, and a real wire might reconstruct or break up. r²SCAN's relaxation has 0.1 eV of smearing, and k-points that span 80 Å or more. With those it also tried a start with parallel moments and one with mixed signs. The cell is 0.135 eV lower with moments, so it was relaxed again with them, and the other methods start from those. Each method's final run also started from larger moments, whose state is taken, with no further relaxation, if it's over 3 meV lower. r²SCAN was also searched again with its final run's settings, from parallel and mixed moments, and the lowest settled state is taken if it's over 3 meV lower, in that method alone and with no further relaxation. Another magnetic order may be lower still.", "tests": "Our sums gave free electrons' exact conductance within 1% in one, two and three dimensions, but they can miscount at a node or a small gap, usually upwards, unless the mesh there is very fine. Several metals' bulk conductances are within about 1% of those that a second code, our DFT code, gave by another method, and CoSi's and CuAl2's within 3%. A finer mesh moved most tested bulks' by at most about 1%. In six wires, of Cu, Ru, Mo, NiAl, CoSi and NbAs, a cutoff of 600 eV, 5 Å more vacuum or denser k-points in the self-consistent run moved r²SCAN's conductance by at most 1.3%, its excess energy by 0.2% and its work function by 0.09 eV (2%). Two other settings matter more. ", "lab_check": "The conductance hasn't been checked against measurements. The work functions missed our check, on 24 clean faces of ten elements, in films of 1.5 nm or more, against Derry, Kern and Worth's recommended values (as arXiv:1902.07811 quotes them). On average r²SCAN's were 0.28 eV (5.9%) off, PBEsol's 0.20 eV (4.2%) and RPBE's 0.41 eV (8.7%), mostly too low, where our mark was 5%. Their changes between faces were 38 to 43% off, against a mark of 35%, though about 89% had the right sign.", "doubts": ["Some of these results are doubtful; see the notes after them."], "results": {"r²SCAN": {"ballistic_conductance_along": {"[2-1-10]": {"in_quanta_of_2e2_over_h": 6.12, "per_area_of_the_cross_section_per_fOhm_m2": 0.804, "the_bulk's_per_fOhm_m2": 0.612, "over_the_bulk's": 1.31, "quanta_with_the_chemical_potential_shifted_by_eV": {"-0.2": 6.12, "-0.1": 6.32, "+0.1": 5.4, "+0.2": 3.73}, "percent_in_the_up_spin": 50, "conductivity_over_the_bulk's_if_all_states_had_one_lifetime": 1.25}}, "density_of_states_at_the_chemical_potential_per_eV_and_atom_of_the_conductor": 0.9, "the_bulk's_density_of_states": 0.801, "work_function_eV": 3.72, "excess_energy_eV_per_atom": 1.051, "excess_energy_per_nominal_surface_J_m2": 2.11, "moments_in_the_atoms'_spheres_muB": {"least": -1.03, "most": 1.03, "sum": 0.01}}, "PBEsol": {"lengths_scaled_by": 0.9885, "ballistic_conductance_along": {"[2-1-10]": {"in_quanta_of_2e2_over_h": 6.87, "per_area_of_the_cross_section_per_fOhm_m2": 0.924, "the_bulk's_per_fOhm_m2": 0.653, "over_the_bulk's": 1.42, "quanta_with_the_chemical_potential_shifted_by_eV": {"-0.2": 6.28, "-0.1": 6.72, "+0.1": 8.1, "+0.2": 7.75}, "percent_in_the_up_spin": 50, "conductivity_over_the_bulk's_if_all_states_had_one_lifetime": 1.01}}, "density_of_states_at_the_chemical_potential_per_eV_and_atom_of_the_conductor": 1.41, "the_bulk's_density_of_states": 0.924, "work_function_eV": 3.68, "excess_energy_eV_per_atom": 1.077, "excess_energy_per_nominal_surface_J_m2": 2.21, "moments_in_the_atoms'_spheres_muB": {"least": -0.46, "most": 0.46, "sum": 0.01}}, "RPBE": {"lengths_scaled_by": 1.0106, "ballistic_conductance_along": {"[2-1-10]": {"in_quanta_of_2e2_over_h": 6.5, "per_area_of_the_cross_section_per_fOhm_m2": 0.836, "the_bulk's_per_fOhm_m2": 0.62, "over_the_bulk's": 1.35, "quanta_with_the_chemical_potential_shifted_by_eV": {"-0.2": 5.57, "-0.1": 6.29, "+0.1": 5.6, "+0.2": 5.31}, "percent_in_the_up_spin": 50, "conductivity_over_the_bulk's_if_all_states_had_one_lifetime": 0.999}}, "density_of_states_at_the_chemical_potential_per_eV_and_atom_of_the_conductor": 1.34, "the_bulk's_density_of_states": 0.956, "work_function_eV": 3.52, "excess_energy_eV_per_atom": 0.935, "excess_energy_per_nominal_surface_J_m2": 1.84, "moments_in_the_atoms'_spheres_muB": {"least": -0.72, "most": 0.72, "sum": 0.01}}}, "agreement_on_the_conductance_per_area": {"[2-1-10]": {"range_across_methods_as_percent_of_their_mean": 14, "it_is": "above the bulk's in every method"}}, "inside_the_wire": {"about": "In r²SCAN. The shares of the conductance along [2-1-10] weigh each state by its projections on the atoms' spheres, which favour d orbitals.", "a_bond_joins_atoms_of_the_ideal_cut_within_A": 3.45, "percent_of_the_bulk's_bonds_lost": 30, "mean_change_in_a_bond's_length_percent": -2.6, "widest_distance_across_between_nuclei_A": 7.8, "percent_of_atoms_that_lost_a_bond": 80, "percent_of_the_conductance_on_those": 89}, "structure_in_r²SCAN": {"repeat_A": [[2.9357, 0.0, 0.0]], "currents'_directions": {"[2-1-10]": [1.0, 0.0, 0.0]}, "atoms_A": [["Ti", 1.468, 4.442, 7.132], ["Ti", 0.0, 5.107, 9.41], ["Ti", 1.468, 2.733, 9.455], ["Ti", 0.0, 6.816, 7.086], ["Ti", 0.0, 1.994, 7.076], ["Ti", 1.468, 7.556, 9.464], ["Ti", 1.468, 4.467, 11.628], ["Ti", -0.001, 5.084, 4.914], ["Ti", 1.467, 2.736, 4.922], ["Ti", 0.001, 6.815, 11.619]], "their_moments_muB": [0.17, -0.17, 0.99, -0.99, 0.13, -0.12, 1.03, -1.03, 0.64, -0.65]}, "notes_on_the_results": {"doubts": ["It has moments in r²SCAN, unlike the bulk in these runs. r²SCAN tends to overestimate a metal's moments, so they may be too large or spurious.", "The methods differ by over half on the largest moment, which is part of their spread.", "In r²SCAN a start from larger moments didn't settle or gave no result."]}, "run_times": ["r²SCAN relaxation of a bulk crystal, in VASP, 2 runs (2 atoms): 20 to 37 s each on 16 vCPUs (Intel Xeon).", "r²SCAN bands of a bulk crystal, in VASP (2 atoms): 178 s on 16 vCPUs (AMD EPYC).", "PBEsol relaxation of a bulk crystal, in VASP, 2 runs (2 atoms): 11 to 24 s each on 16 vCPUs (AMD EPYC, Intel Xeon).", "PBEsol bands of a bulk crystal, in VASP (2 atoms): 70 s on 16 vCPUs (AMD EPYC).", "RPBE relaxation of a bulk crystal, in VASP, 2 runs (2 atoms): 8 to 22 s each on 16 vCPUs (AMD EPYC, Intel Xeon).", "RPBE bands of a bulk crystal, in VASP (2 atoms): 111 s on 16 vCPUs (Intel Xeon).", "PBEsol relaxation of a wire, in VASP, 2 runs (10 atoms): 205 to 226 s each on 16 vCPUs (AMD EPYC, Intel Xeon).", "r²SCAN relaxation of a wire, in VASP, 2 runs (10 atoms): 530 to 2,257 s each on 16 vCPUs (Intel Xeon).", "r²SCAN single point of a wire, in VASP, 5 runs (10 atoms): 345 to 5,246 s each on 16 vCPUs (AMD EPYC, Intel Xeon).", "r²SCAN relaxation of a wire, in VASP, which ended unfinished (10 atoms): 1,099 s on 16 vCPUs (AMD EPYC).", "r²SCAN bands of a wire, in VASP (10 atoms): 2,276 s on 16 vCPUs (Intel Xeon).", "r²SCAN single point of a bulk crystal, in VASP (2 atoms): 87 s on 16 vCPUs (AMD EPYC).", "PBEsol bands of a wire, in VASP (10 atoms): 1,047 s on 16 vCPUs (AMD EPYC).", "PBEsol single point of a wire, in VASP (10 atoms): 231 s on 16 vCPUs (Intel Xeon).", "PBEsol single point of a bulk crystal, in VASP (2 atoms): 44 s on 16 vCPUs (AMD EPYC).", "RPBE bands of a wire, in VASP (10 atoms): 1,480 s on 16 vCPUs (AMD EPYC).", "RPBE single point of a wire, in VASP (10 atoms): 226 s on 16 vCPUs (AMD EPYC).", "RPBE single point of a bulk crystal, in VASP (2 atoms): 44 s on 16 vCPUs (Intel Xeon)."]}